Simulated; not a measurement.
{"formula": "In2SnTeO8", "space_group": "Cmmm", "property": "refractive index and optical absorption", "method": {"name": "r²SCAN by independent particles, moved to HSE06's gap, without excitons, local fields, phonons or spin–orbit coupling", "program": "dft", "known_error": "In our tests on 54 crystals with direct gaps over 1.2 eV, it missed the refractive index measured below the gap by 3% on average, while Abbe numbers were about a quarter too high, and absorption near the edge was often only half the measured."}, "notes": ["If p, d or f levels of Te form a band edge, spin–orbit coupling mixes them, which can brighten a weak or forbidden transition, though not one that parity forbids, and can shrink the spread between polarisations.", "The onsets share the error of HSE06's gap. In our tests on 31 oxides and halides of Zn, Cd, Ga, In, Ge, Sn or Sb, HSE06's gap was nearly always narrower than the measured one, by 0.55 eV on average.", "The remaining notes are on the crystal's structure and ground state.", "The gap of an oxide of Zn, Cd, In or tetravalent Sn in r²SCAN is often half the real one."], "structure": {"cell": {"a": 6.654, "b": 6.955, "c": 6.425}, "sites": [["In", "4k", 0, 0, 0.2501], ["Sn", "2b", 0.5, 0, 0], ["Te", "2c", 0.5, 0, 0.5], ["O", "4g", 0.2028, 0, 0], ["O", "4h", 0.2121, 0, 0.5], ["O", "8n", 0, 0.3172, 0.2696]], "relaxed_in": "r²SCAN", "starting_structure": "a calculated one from the Alexandria database"}, "values": {"refractive_index_at_long_wavelengths": 1.96, "electronic_permittivity": 3.83, "refractive_index_at_589_nm": 2.01, "refractive_index_at_589_nm_by_polarisation": {"along a": 2.01, "along b": 1.96, "along c": 2.05}, "birefringence_at_long_wavelengths": 0.099, "birefringence_at_589_nm": 0.091, "abbe_number": null, "onset_of_direct_absorption_at_1_per_μm_eV": 3.17, "onset_above_band_gap_eV": 0.72, "onset_of_direct_absorption_at_10_per_μm_eV": 4.25, "direct_absorption_at_589_nm_per_μm": 0, "efficiency_of_an_ideal_solar_cell_0.5_μm_thick_by_direct_absorption_percent": 2.5}, "ground_state": {"method": "r²SCAN", "program": "dft", "energy_above_hull_meV_per_atom": 49, "magnetic_order": "none"}, "notes_on_the_results": {"notes": ["Every transition is moved up by 1.09 eV, which makes the least direct gap 2.45 eV, as in HSE06. That is also its band gap.", "The transition across r²SCAN's least direct gap, at Γ, is forbidden or nearly so: its Kane energy 2|p|²/m is under 0.01 eV. The first transition at that point whose mean Kane energy is 1 eV or more lies 0.69 eV higher.", "Direct absorption that is under 1 per μm, but can still matter in a thick piece, begins at the least direct gap of 2.45 eV.", "Some polarisation reaches 1 per μm at 3.13 eV, and at 3.66 eV all of them do, a spread of 0.52 eV. By axis, it is first reached at 3.30 eV along a, 3.13 eV along b and 3.66 eV along c.", "Up to 9 eV, the mean ε₂, smoothed, has a peak of 1.6 at 5.5 eV.", "The mean index rises by 0.0448 from 656 to 486 nm, for an Abbe number of 22.6, which doesn't count, since the crystal absorbs at or near those wavelengths.", "Sunlight (AM1.5G) offers 6.9 mA/cm² above the band gap of 2.45 eV, of which a film 500 nm thick on a mirror, with no reflection at its front, absorbs 1.3. With only the radiative loss of a perfect absorber with that gap, a film's efficiency would be 2.5%."]}, "run_times": {"this_property": ["HSE06 single point with band energies (12 atoms, 108 k-points, bands at 3 k-points): 29 s on 16 vCPUs (AMD EPYC).", "r²SCAN single point with independent-particle optics, 2 runs (12 atoms, 108 k-points): 11 s (1 k-point for the optics, 16 empty bands) and 2.1 min (34 empty bands) on 4 vCPUs (AMD EPYC).", "Together these used 17 vCPU-minutes."]}}